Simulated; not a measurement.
{"formula": "MgRh4Ir", "space_group": "C2/m", "property": "electric field gradients and quadrupole couplings", "method": {"name": "r²SCAN", "program": "dft", "known_error": "These runs use's own PAW data, which differ from the ground state's."}, "notes": ["The gradients are for atoms at rest. Vzz is the tensor's principal value of largest size. A coupling is the size of eQVzz/h, for the isotope's tabulated quadrupole moment Q (Stone, IAEA, INDC(NDS)-0833, 2021). A site's number counts its element's sites in the structure's order.", "Spin–orbit coupling is left out, which can move the gradients at and beside Ir. In our tests it moved some heavy elements' by next to nothing, and Bi's in Bi₂Se₃ by over half."], "caution": "Some of these results are doubtful; see the notes after them.", "structure": {"cell": {"a": 8.98, "b": 2.717, "c": 7.693, "beta": 115.23}, "sites": [["Mg", "2a", 0, 0, 0], ["Rh", "4i", 0.3317, 0, 0.1717], ["Rh", "4i", 0.3366, 0, 0.6643], ["Ir", "2c", 0, 0, 0.5]], "relaxed_in": "r²SCAN", "starting_structure": "a calculated one from the Alexandria database"}, "values": {"sites": {"Mg": {"Vzz_1e21_V_per_m2": 1.08, "asymmetry": 0.25, "isotope": "25Mg", "quadrupole_coupling_size_MHz": 5.2, "highest_NQR_line_MHz": 1.54}, "Rh1": {"Vzz_1e21_V_per_m2": -1.1, "asymmetry": 0.47}, "Rh2": {"Vzz_1e21_V_per_m2": -2.74, "asymmetry": 0.24}, "Ir": {"Vzz_1e21_V_per_m2": -3.86, "asymmetry": 0.54, "Vzz_axis": "at 42° to its shortest bond (to Rh)", "isotope": "191Ir", "quadrupole_coupling_size_MHz": 76.1, "highest_NQR_line_MHz": 39.8}}}, "ground_state": {"method": "r²SCAN", "program": "dft", "energy_above_hull_meV_per_atom": 99, "magnetic_order": "none"}, "notes_on_the_results": {"notes": ["By Löwdin's projections in the DFT code, Ir's d orbitals hold 7.84 electrons, and dxy + dx²−y² − (dxz + dyz)/2 − dz² is −0.03, with z along the axis of Vzz. These counts move charge from anions to cations, so they compare only between sites with like neighbours, and to about 0.03 electron. A positive imbalance makes Vzz more positive, but uneven p orbitals, which aren't counted, often outweigh it.", "The gradient at Ir is less sure than the known error says.", "At Mg, Rh1 and Rh2, a coarser mesh of k-points may change the gradient by up to a quarter, or by 0.04 × 10²¹ V/m² where it is small."]}, "run_times": {"this_property": ["r²SCAN single point with electric field gradients (6 atoms, 4,500 k-points): 91 s on 16 vCPUs (Intel Xeon).", "r²SCAN single point with electric field gradients on a coarser k-mesh as a check (6 atoms, 2,304 k-points): 39 s on 4 vCPUs (Intel Xeon).", "r²SCAN single point (6 atoms, 972 k-points): 47 s on 4 vCPUs (Intel Xeon).", "Together these used 30 vCPU-minutes."]}}